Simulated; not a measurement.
{"material": "amorphous La₅₀Sr₅₀ oxide", "nominal_atomic_percent": {"La": 22.22, "O": 55.56, "Sr": 22.22}, "how_its_cells_were_made": "The learned potential PET-MAD-S 1.6 cooled 6 melts of about 99 atoms (starting temperature 3900 to 4300 K) at 85 to 280 K/ps, with its pressure corrected to DFT's, to 45% of their starting temperature, and then to 300 K in a few ps. VASP, in r²SCAN+rVV10 without spin, then relaxed each glass's atoms and volume at 0 K. Springs kept the hot anions from pairing. So fast a quench leaves more disorder than a real glass has, and the composition may really crystallise or unmix.", "cell": "Number 4 of 6. One cell's values scatter about the glass's.", "atoms_in_the_cell": {"La": 22, "O": 55, "Sr": 22}, "structure": {"method": "A learned potential's quench, last relaxed in r²SCAN+rVV10 by our DFT code.", "cubic_cell_side_angstrom": 12.435, "positions_angstrom": {"La": [[1.5, 11.57, 6.7], [3.1, 0.17, 0.32], [8.87, 8.92, 0.88], [7.9, 8.59, 4.58], [6.63, 6.08, 11.05], [3.65, 9.0, 12.39], [8.79, 0.25, 10.88], [11.78, 1.41, 0.55], [11.06, 2.41, 4.02], [0.12, 10.23, 0.4], [4.58, 4.98, 4.92], [1.26, 6.4, 6.46], [5.01, 1.93, 2.91], [1.57, 9.05, 9.44], [8.4, 2.54, 1.41], [8.18, 5.21, 4.0], [10.92, 1.01, 7.3], [11.18, 7.26, 3.26], [10.93, 8.79, 6.56], [10.25, 7.0, 9.77], [4.89, 12.23, 9.6], [4.98, 10.85, 4.11]], "O": [[2.64, 6.21, 4.42], [1.68, 8.62, 1.2], [6.6, 1.22, 1.06], [12.21, 5.88, 1.84], [6.5, 3.56, 3.74], [9.39, 10.16, 5.39], [8.86, 7.34, 11.66], [0.8, 1.15, 8.0], [3.01, 11.05, 8.42], [2.75, 10.89, 4.88], [6.33, 6.62, 4.52], [6.24, 9.67, 5.78], [8.19, 10.7, 11.85], [4.77, 4.71, 10.89], [9.23, 8.97, 8.47], [4.98, 4.98, 7.02], [6.2, 10.64, 8.74], [12.36, 10.34, 7.9], [9.61, 7.01, 5.29], [0.21, 0.85, 5.31], [0.13, 8.11, 4.95], [8.38, 5.6, 9.27], [9.97, 1.05, 2.33], [9.71, 4.02, 2.71], [9.69, 2.16, 11.9], [2.6, 7.51, 10.87], [9.41, 1.24, 5.5], [6.95, 1.36, 10.02], [1.97, 10.57, 11.34], [4.76, 11.16, 11.67], [6.39, 0.36, 4.36], [3.54, 1.35, 10.73], [7.67, 4.24, 12.22], [9.52, 12.25, 8.7], [4.4, 9.19, 2.43], [10.95, 9.01, 1.77], [11.39, 11.96, 11.46], [10.58, 3.04, 8.27], [11.64, 6.86, 7.74], [1.0, 12.19, 1.29], [5.96, 8.03, 12.33], [4.11, 12.26, 2.37], [5.79, 7.39, 9.06], [12.0, 8.64, 10.83], [11.39, 5.4, 11.0], [2.58, 7.83, 7.7], [8.67, 7.12, 2.44], [1.69, 4.66, 8.0], [7.44, 9.92, 2.69], [0.74, 2.29, 11.34], [12.36, 4.27, 5.21], [0.31, 2.37, 2.53], [3.24, 2.86, 4.39], [8.26, 4.35, 6.1], [3.7, 2.45, 1.02]], "Sr": [[10.46, 4.95, 6.72], [3.72, 5.9, 8.98], [8.0, 10.91, 7.28], [5.98, 7.53, 2.2], [2.25, 8.59, 3.56], [0.62, 6.87, 12.21], [7.12, 9.11, 10.24], [8.77, 3.38, 9.9], [2.75, 3.5, 11.62], [1.75, 0.61, 3.44], [6.32, 11.3, 0.99], [7.05, 6.17, 7.34], [9.93, 5.37, 0.53], [1.63, 2.83, 6.39], [8.76, 11.98, 3.82], [1.35, 4.45, 3.13], [1.23, 0.28, 10.11], [10.75, 10.41, 9.71], [0.01, 3.75, 9.54], [5.7, 2.61, 11.66], [7.25, 2.25, 5.8], [4.69, 9.13, 7.57]]}}, "density": {"method": "The volume that VASP's r²SCAN+rVV10 gave after the learned potential's quench.", "known_error": "It was 4% from the measured density (root mean square) in 45 oxide glasses and dense films.", "g_per_cm3": 5.06}, "thermal_conductivity": {"method": "Calculated by the harmonic theory of Allen and Feldman, in r²SCAN+rVV10 without spin, by our plane-wave PAW DFT code. That relaxed the cell's atoms again at its volume, to 0.003 eV/Å, and found its force constants by perturbation theory, at 500 eV and Γ. They were interpolated to 4×4×4 wavevectors, with the long-ranged forces of the Born charges. A mode's diffusivity sums its couplings to the others by the heat flux, and we gave that sum's delta function a Gaussian's standard deviation of 0.73 meV, which is four spacings of the lower half of the modes. The modes have Bose–Einstein statistics, and the structure is frozen at every temperature. Anharmonicity, the long free paths of sound waves, any electrons' heat and a film's interfaces are left out.", "known_error": "It usually reads low, and it failed its check on films. For about 55 bulk oxide glasses at room temperature, it gave a median 0.8 of the measured value, and 0.65 to 1.1 for eight in ten. About a quarter of those were measured as diffusivities, which we multiplied by our own heat capacities. For 19 oxide and nitride films the median was 0.8 too, but that range was 0.5 to 1.6, and it predicted the changes between one laboratory's films no better than assuming none. In–Zn and In–Ga–Zn oxides read 0.45 to 0.75, and no oxide of Hf or Zr could be checked. Other temperatures are nearly unchecked, and the cold values can be much lower still, as Si₃N₄'s was at 100 K.", "at_300_k_w_per_m_k": 0.642, "along_x_y_and_z_at_300_k_w_per_m_k": [0.671, 0.615, 0.642], "by_temperature_w_per_m_k": {"100 K": 0.416, "150 K": 0.521, "200 K": 0.582, "250 K": 0.619, "300 K": 0.642, "400 K": 0.669, "500 K": 0.682, "600 K": 0.689}}, "dielectric_response": {"method": "Perturbation theory in r²SCAN+rVV10 by our DFT code, on a shifted 2×2×2 mesh, with the ions' part from the harmonic modes at Γ. One soft mode can dominate that part in a cell.", "known_error": "These weren't themselves checked against measurements. In 356 oxide cells both constants were a median 2% above those of a method in VASP, whose static constant erred by about 25% against measured oxides. That one was 1.6 to 1.8 times too high for five of nine films with much La or Zr, and only 0.4 to 0.6 of the four highest measured constants, those of Nb₂O₅, SrTa₂O₆, LaLuO₃ and a bismuth borate.", "electronic_dielectric_constant": 3.66, "static_dielectric_constant": 16.5, "mean_born_charges_e": {"La": 3.78, "O": -2.47, "Sr": 2.38}}, "notes_on_the_results": {"remarks": ["4 of the 6 melts showed Bragg peaks at first, and ended amorphous only when cooled again, faster."]}, "run_times": ["r²SCAN+rVV10 relaxation, perturbation theory with a field and Allen–Feldman sums in our DFT code (99 atoms): 704 s on 16 vCPUs (AMD EPYC)."]}